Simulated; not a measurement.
{"formula": "LaBi2Cu2O4S2", "space_group": "I4/mmm", "property": "plasma frequency and Fermi velocity", "method": {"name": "r²SCAN+rVV10", "program": "The DFT code and BoltzTraP2 26.3.1", "known_error": "In our tests on 28 metals, its plasma frequencies missed the measured ones by 13% in the median and were mostly too high, most of all in the magnets Fe and FeSn, at 1.7 and 2.6 times the measured."}, "notes": ["BoltzTraP2 interpolated the bands from 273 irreducible k-points. The sums over the Fermi surface are at 300 K, without spin–orbit coupling. The plasma frequency is Drude's, unscreened. All electrons are taken to have one mean free path λ, which isn't calculated. Correlations that make electrons heavier are left out.", "The remaining notes are on the crystal's structure and ground state.", "r²SCAN binds monovalent Cu in oxides too weakly against divalent Cu and the metal, by about 0.1 eV for each Cu atom in our test against measurement. So it makes Cu₂O unstable against CuO and Cu, though the real one is stable."], "caution": "Some of these results are doubtful; see the notes after them.", "structure": {"cell": {"a": 3.917, "c": 23.704}, "sites": [["La", "2a", 0, 0, 0], ["Bi", "4e", 0, 0, 0.3901], ["Cu", "4d", 0, 0.5, 0.25], ["O", "8g", 0, 0.5, 0.0643], ["S", "4e", 0, 0, 0.1959]], "relaxed_in": "r²SCAN+rVV10", "starting_structure": "a calculated one from the Alexandria database"}, "values": {"plasma_frequency_eV": 1.66, "rms_fermi_velocity_1e5_m_per_s": 2.19, "resistivity_times_mean_free_path_1e-16_ohm_m2": 40.7, "lowest_plasma_frequency_eV": 0.19, "highest_plasma_frequency_eV": 2.03, "resistivity_times_mean_free_path_along_best_axis_1e-16_ohm_m2": 27.3, "resistivity_times_mean_free_path_along_worst_axis_1e-16_ohm_m2": null}, "ground_state": {"method": "r²SCAN+rVV10", "program": "dft", "energy_above_hull_meV_per_atom": 20, "magnetic_order": "none"}, "notes_on_the_results": {"notes": ["The plasma frequency is 2.03 eV in the ab plane and 0.19 along c, with a root mean square of 1.66. On their own k-mesh, these sums have 0.37 states per eV and atom at the Fermi level.", "The resistivity times λ is 27.3 × 10⁻¹⁶ Ω m² in the ab plane and 2300 along c, with a harmonic mean of 40.7. A product of over 999 isn't given as a value, since it is only rough, and the k-mesh's noise can make it far too low.", "A plasma frequency under 0.2 eV may be mostly the k-mesh's noise.", "The remaining notes are on the crystal's structure and ground state.", "The ground state's Fermi level lies about 0.3 eV below a gap of about 0.6 eV, with 1 hole between them for every 11 atoms."]}, "run_times": {"this_property": ["r²SCAN+rVV10 single point with band energies, 5 runs (11 atoms, 256 k-points): from 8 s (bands at 51 k-points) to 22 s (bands at 320 k-points) on 16 vCPUs (AMD EPYC), summing to 73 s.", "BoltzTraP2, band interpolation and Boltzmann transport, 3 runs (11 atoms, 4 bands): from 2 s (119 irreducible k-points) to 5 s (273 irreducible k-points) on 4 vCPUs (Intel Xeon), summing to 11 s.", "Together these used 20 vCPU-minutes."]}}